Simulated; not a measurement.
{"formula": "CdAlSbSe", "space_group": "R3m", "property": "Seebeck coefficient against doping and temperature", "of": {"carriers": "holes"}, "method": {"name": "Boltzmann equation at a constant relaxation time, on HSE06's bands with spin–orbit coupling, as our own script fitted them to its levels and r²SCAN's", "program": "The DFT code and BoltzTraP2 26.3.1", "known_error": "In our tests on 16 doped crystals with gaps under 1 eV in r²SCAN, it missed 66 measured coefficients by 20 μV/K in the median, and nine in ten by under 70."}, "notes": ["BoltzTraP2 interpolated the bands from 133 k-points that symmetry leaves distinct, and misses further points near the edges by about 1 meV.", "Each mass is that of one parabolic band with as many holes and the same conductivity or Seebeck coefficient.", "The values without an axis are for grains of all orientations side by side.", "While one sign of carrier conducts, the coefficient depends on how the relaxation time changes with energy, and not on its length. The second set of values has scattering in proportion to the density of states, which in doped crystals missed measurements by more, nearly always falling short, and sometimes had the wrong sign.", "Doping only moves the Fermi level in the static crystal's bands, which is crude at 10²¹ per cm³. Phonon drag and polarons are left out, and whether the crystal can be so doped or so heated isn't calculated.", "The remaining notes are on the crystal's structure and ground state.", "Without spin–orbit coupling, a narrow gap in r²SCAN+rVV10 of a compound of Sb, Te, Hg or Tl can be too wide as well as too narrow.", "With spin–orbit coupling a gap in r²SCAN+rVV10 is usually too narrow, so it needn't be nearer the real one than the gap without."], "caution": "Some of these results are doubtful; see the notes after them.", "structure": {"cell": {"a": 4.331, "c": 21.153}, "sites": [["Cd", "3a", 0, 0, 0], ["Al", "3a", 0, 0, 0.4951], ["Sb", "3a", 0, 0, 0.8693], ["Se", "3a", 0, 0, 0.3805]], "relaxed_in": "r²SCAN+rVV10", "starting_structure": "a calculated one, made by putting other elements into a structure from the Materials Project or the Crystallography Open Database and relaxing it with the learned potential PET-OMat"}, "values": {"net_doping_per_cm3": [1e+18, 1e+19, 1e+20, 1e+21], "seebeck_coefficient_microvolt_per_K": {"300 K": [360, 178, 68, 26], "600 K": [474, 282, 130, 51], "900 K": [547, 354, 182, 76]}, "seebeck_coefficient_with_scattering_by_density_of_states_microvolt_per_K": {"300 K": [291, 114, 13, 9], "600 K": [390, 199, 51, 17], "900 K": [447, 261, 93, 25]}, "seebeck_coefficient_by_axis_microvolt_per_K": {"a": {"300 K": [360, 178, 68, 26], "600 K": [474, 282, 130, 51], "900 K": [548, 354, 182, 75]}, "c": {"300 K": [368, 186, 63, 29], "600 K": [478, 286, 129, 59], "900 K": [539, 360, 189, 94]}}, "conductivity_over_relaxation_time_1e18_per_ohm_m_s": {"300 K": [0.1, 0.95, 6.5, 36], "600 K": [0.077, 0.75, 5.9, 35], "900 K": [0.062, 0.61, 5.3, 35]}, "conductivity_over_relaxation_time_by_axis_1e18_per_ohm_m_s": {"a": {"300 K": [0.15, 1.4, 9.2, 50], "600 K": [0.11, 1.1, 8.4, 50], "900 K": [0.089, 0.87, 7.5, 49]}, "c": {"300 K": [0.014, 0.14, 0.99, 6.2], "600 K": [0.011, 0.11, 0.87, 6.1], "900 K": [0.0093, 0.091, 0.79, 6.1]}}, "undoped_seebeck_coefficient_microvolt_per_K": {"600 K": -369, "900 K": -286}, "undoped_seebeck_coefficient_with_scattering_by_density_of_states_microvolt_per_K": {"600 K": -804, "900 K": -571}, "undoped_seebeck_coefficient_by_axis_microvolt_per_K": {"a": {"600 K": -125, "900 K": -114}, "c": {"600 K": -918, "900 K": -654}}, "undoped_conductivity_over_relaxation_time_1e18_per_ohm_m_s": {"600 K": 8.3e-05, "900 K": 0.0047}, "undoped_conductivity_over_relaxation_time_by_axis_1e18_per_ohm_m_s": {"a": {"600 K": 8.6e-05, "900 K": 0.0049}, "c": {"600 K": 7.7e-05, "900 K": 0.0045}}, "undoped_carriers_of_each_sign_per_cm3": {"600 K": 320000000000000.0, "900 K": 2.1e+16}, "fermi_level_below_the_valence_band_top_eV": {"300 K": [-0.04, 0.03, 0.16, 0.48], "600 K": [-0.15, -0.03, 0.13, 0.47], "900 K": [-0.3, -0.11, 0.09, 0.45]}, "conductivity_mass_in_electron_masses": {"300 K": [0.27, 0.3, 0.44, 0.79], "600 K": [0.36, 0.38, 0.48, 0.8], "900 K": [0.45, 0.46, 0.53, 0.81]}, "seebeck_mass_in_electron_masses": {"300 K": [0.35, 0.37, 0.5, 0.86], "600 K": [0.43, 0.44, 0.54, 0.87], "900 K": [0.51, 0.52, 0.59, 0.87]}, "highest_power_factor_over_relaxation_time_1e10_W_per_m_K2_s": {"300 K": 3.2, "600 K": 10, "900 K": 20}, "doping_at_that_power_factor_per_cm3": {"300 K": 2e+19, "600 K": 1e+20, "900 K": 1e+21}, "seebeck_coefficient_at_that_power_factor_microvolt_per_K": {"300 K": 136, "600 K": 113, "900 K": 76}, "with_a_coefficient_of_at_least_100_microvolt_per_K": {"highest_power_factor_over_relaxation_time_1e10_W_per_m_K2_s": {"900 K": 20}, "doping_at_that_power_factor_per_cm3": {"900 K": 5e+20}, "seebeck_coefficient_at_that_power_factor_microvolt_per_K": {"900 K": 101}}, "gap_of_these_bands_eV": 1.06}, "ground_state": {"method": "r²SCAN+rVV10", "program": "dft", "energy_above_hull_meV_per_atom": 0, "magnetic_order": "none"}, "notes_on_the_results": {"notes": ["The bands are r²SCAN's, corrected by a fit to HSE06's own levels at 56 k-points. Near the edges the fit misses a point that is left out of it by about 1 meV, on average.", "The bands have a gap of 1.06 eV, against a gap of 0.74 eV in r²SCAN with spin–orbit coupling.", "Within 0.3 eV of their top, the valence bands have maxima at Γ (one valley).", "The undoped values hang on the gap, and the coefficient above all on the assumption that electrons and holes have the same relaxation time. At 600 and 900 K they hold only for a perfect crystal, since a real one's defects can outnumber so few carriers. At 600 K the coefficient can be tens of μV/K off, since the sums count no state over 18 kT from the Fermi level. At 300 K the gap is too wide for the sums to give them.", "The highest power factor is sought among the dopings of 10¹⁷ to 10²¹ per cm³ that give the coefficient the carriers' own sign, and leave the Fermi level within 0.5 eV of the gap. At 900 K it is still rising at one of those limits. At 900 K its coefficient is under 100 μV/K in size, so the carriers' own conduction of heat would leave a poor thermoelectric."]}, "run_times": {"this_property": ["r²SCAN single point, 2 runs (4 atoms): 7 s (108 k-points) and 8 s (392 k-points) on 4 vCPUs (AMD EPYC).", "r²SCAN single point with band energies, 4 runs (4 atoms, 196 k-points): from 14 s (bands at 12 k-points) to 16 s (bands at 150 k-points) on 4 vCPUs, summing to 59 s.", "r²SCAN+SOC single point with band energies, 4 runs (4 atoms, 196 k-points): from 24 s (bands at 11 k-points) to 71 s (bands at 46 k-points) on 4 vCPUs, summing to 2.8 min.", "r²SCAN+SOC single point with band energies (4 atoms, 196 k-points, bands at 56 k-points): 12 s on 16 vCPUs (AMD EPYC).", "Gaussian-process model of a hybrid's correction to the bands, 3 runs: 1 to 2 s each on 4 vCPUs (Intel Xeon), summing to 4 s.", "HSE06+SOC single point with band energies, 2 runs (4 atoms, 64 k-points, light settings): 88 s (bands at 26 k-points) and 2.9 min (bands at 20 k-points) on 16 vCPUs.", "BoltzTraP2, band interpolation and Boltzmann transport (4 atoms, 10 bands, 133 irreducible k-points): 14 s on 4 vCPUs (Intel Xeon).", "BoltzTraP2, band interpolation and search for valleys (4 atoms, 10 bands, 133 irreducible k-points): 13 s on 4 vCPUs (Intel Xeon).", "Together these used 91 vCPU-minutes."]}}